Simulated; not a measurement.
{"formula": "CaSb2F12", "space_group": "C2", "property": "refractive index and optical absorption", "method": {"name": "r²SCAN+rVV10 by independent particles, moved to HSE06's gap, without excitons, local fields, phonons or spin–orbit coupling", "program": "dft", "known_error": "In our tests on 54 crystals with direct gaps over 1.2 eV, it missed the refractive index measured below the gap by 3% on average, while Abbe numbers were about a quarter too high, and absorption near the edge was often only half the measured."}, "notes": ["Local fields would lower the index and the absorption most for light polarised perpendicular to its layers. In our tests on four layered semiconductors, that index less the one within the layers was 0.2 to 0.6 too high, so a large birefringence may be half the real one, and a small one many times too small or of the wrong sign. If p, d or f levels of Sb form a band edge, spin–orbit coupling mixes them, which can brighten a weak or forbidden transition, though not one that parity forbids, and can shrink the spread between polarisations.", "The onsets rest on HSE06's gap, which is too narrow in such halides, and leave out excitons, which lower a real edge and so take back part of that error. In our tests on five, that gap lay from 1.5 eV under the measured edge of absorption to 0.3 above it.", "The remaining notes are on the crystal's structure and ground state.", "The gap of a halide in r²SCAN+rVV10 is typically 25 to 35% too narrow, by our tests."], "caution": "The crystal's structure or ground state is in some doubt; see the notes after the results.", "values": {"refractive_index_at_long_wavelengths": 1.45, "electronic_permittivity": 2.1, "refractive_index_at_589_nm": 1.46, "birefringence_at_long_wavelengths": 0.004, "birefringence_at_589_nm": 0.005, "abbe_number": 84, "onset_of_direct_absorption_at_1_per_μm_eV": 7.34, "onset_above_band_gap_eV": 0.09, "onset_of_direct_absorption_at_10_per_μm_eV": 7.89, "direct_absorption_at_589_nm_per_μm": 0, "efficiency_of_an_ideal_solar_cell_0.5_μm_thick_by_direct_absorption_percent": 0.0}, "structure": {"cell": {"a": 5.096, "b": 8.77, "c": 9.594, "beta": 100.7}, "sites": [["Ca", "2a", 0, 0, 0], ["Sb", "4c", 0.0962, 0.6661, 0.2765], ["F", "4c", 0.0956, 0.5188, 0.8573], ["F", "4c", 0.0995, 0.8121, 0.8574], ["F", "4c", 0.1589, 0.1678, 0.8576], ["F", "4c", 0.1881, 0.6643, 0.6269], ["F", "4c", 0.21, 0.0076, 0.6267], ["F", "4c", 0.2154, 0.3262, 0.6263]], "relaxed_in": "r²SCAN+rVV10", "starting_structure": "a calculated one from the Open Quantum Materials Database"}, "ground_state": {"method": "r²SCAN+rVV10", "program": "dft", "energy_above_hull_meV_per_atom": 7, "magnetic_order": "none"}, "notes_on_the_results": {"notes": ["Every transition is moved up by 1.51 eV, which makes the least direct gap 7.31 eV, as in HSE06. The band gap in HSE06 is 7.25 eV, and without phonons nothing is absorbed between the two.", "The transition across r²SCAN+rVV10's least direct gap, at Γ, is weak: its Kane energy 2|p|²/m is 0.99 eV, as a mean over polarisations. That is summed over the 3 transitions within about 0.03 eV of the lowest. The first transition at that point whose mean Kane energy is 1 eV or more lies 0.26 eV higher.", "Some polarisation reaches 1 per μm at 7.32 eV, and at 7.56 eV all of them do, a spread of 0.23 eV. The first polarisation lies at 5° from a and the last nearly perpendicular to the ab plane, 89° apart.", "Up to 14 eV, the mean ε₂, smoothed by 0.1 eV, has peaks of 1.1 at 9.2 eV and 3.7 at 11.9 eV.", "The remaining notes are on the crystal's structure and ground state.", "The crystal's relaxation began in space group P1 with 15 atoms in the primitive cell, and ended within 0.03 Å of the higher symmetry of space group C2.", "The crystal lies 7 meV per atom above another structure of this formula, one built by analogy with a form of MnSb₂F₁₂, in space group P-1."]}, "run_times": {"this_property": ["HSE06 single point with band energies (15 atoms, 32 k-points, bands at 6 k-points): 40 s on 16 vCPUs (Intel Xeon).", "r²SCAN+rVV10 single point with independent-particle optics (15 atoms, 96 k-points, 24-point k-mesh for the optics, 116 bands, k·p interpolation between the k-points): 41 s on 16 vCPUs (Intel Xeon).", "r²SCAN+rVV10 single point with independent-particle optics (15 atoms, 96 k-points, 1 k-point for the optics, 37 empty bands): 24 s on 16 vCPUs (Intel Xeon).", "Together these used 28 vCPU-minutes."]}}